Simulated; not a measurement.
{"formula": "TiPd14In", "space_group": "P4/mmm", "property": "optical response and colour of a metal", "method": {"name": "r²SCAN", "program": "dft", "known_error": "In our tests on 21 metals, its reflectance near 633 nm missed the measured one by 4 percentage points in the median, but by 19 to 28 in copper, TiN and AuAl₂, and in an earlier test by 38 in VN."}, "notes": ["The spectrum is that of independent particles, without local fields or spin–orbit coupling. The free electrons' damping isn't calculated, but taken as 0.1 eV. The transitions between bands are smeared by 0.1 eV, and their lifetimes, which would smooth peaks and dips, are left out.", "A reflectance is a flat surface's at normal incidence, and the colour is that of its mirror reflection in daylight. They and ε are means over polarisations. The film is free-standing and has that mean ε, and the sunlight is AM1.5G. The sphere is far smaller than the wavelength, and a value for a range is a mean over photon energy.", "The lowest plasmon is taken as the first energy at which ε₁ rises through zero with an ε₂ under 2, or under 5 if that zero is sharp."], "structure": {"cell": {"a": 5.598, "c": 7.739}, "sites": [["Ti", "1a", 0, 0, 0], ["Pd", "1b", 0, 0, 0.5], ["Pd", "1d", 0.5, 0.5, 0.5], ["Pd", "2e", 0, 0.5, 0.5], ["Pd", "2f", 0, 0.5, 0], ["Pd", "8r", 0.2455, 0.2455, 0.2466], ["In", "1c", 0.5, 0.5, 0]], "relaxed_in": "r²SCAN", "starting_structure": "a calculated one from the Alexandria database"}, "values": {"unscreened_plasma_energy_of_free_electrons_eV": 4.12, "least_unscreened_plasma_energy_over_polarisations_eV": 3.67, "polarisation_of_plasmon_and_onset": "across c", "lowest_plasmon_eV": null, "interband_onset_eV": null, "reflectance_percent": {"450 nm": 64, "550 nm": 67, "633 nm": 70, "650 nm": 70}, "permittivity_at_633_nm": {"ε1": -15, "ε2": 25}, "interband_ε2": {"0.5 eV": 82, "0.75 eV": 69, "1 eV": 49, "1.25 eV": 44, "1.5 eV": 40, "2 eV": 24, "3 eV": 12, "5 eV": 5.6}, "plasmonic_quality_−ε1/ε2_at_633_nm": 0.59, "colour_CIELAB": {"L*": 86, "a*": 0, "b*": 3, "C*": 3}, "sunlight_absorbed_by_an_opaque_piece_percent": 30, "daylight_through_a_10_nm_film_percent": 19, "width_of_hyperbolic_range_eV": 0.0, "absorption_of_a_small_sphere_in_water_um2_per_um3": {"400 to 700 nm": 14, "700 to 1350 nm": 3.3}, "mean_interband_ε2_from_800_to_2500_nm": 55}, "ground_state": {"method": "r²SCAN", "program": "dft", "energy_above_hull_meV_per_atom": 31, "magnetic_order": "none"}, "notes_on_the_results": {"notes": ["The free electrons' plasma energy is 4.12 eV (4.3 across c and 3.7 along c). The plasmon is given for light polarised across c, where the crystal conducts best. That polarisation's ε₁ first rises through zero at 7.85 eV, but with an ε₂ of 2.1 that is too damped to count as a plasmon. With such a loss a zero counts only if its width is under a fifth of its energy, and this one's width is 3.69 eV. That polarisation has no plasmon up to 24 eV. By axis, the lowest plasmons are: none under 8 eV (a zero at 7.85 eV is too damped) across c and 7.87 eV along c.", "For light polarised across c, the ε₂ of the transitions between bands is already over 1 at 0.3 eV, the lowest energy that is looked at, so no onset is given.", "At 633 nm, depending on the polarisation, it reflects 69% across c and 71% along c, a contrast of 3 points by the unrounded values.", "The absorption of a small sphere of it in water has no strong, clear peak between 0.5 and 5 eV, but rises to 94 μm² per μm³ by 5 eV. The sphere's plasmon needs ε₁ near −3.5 and a small ε₂."]}, "run_times": {"this_property": ["r²SCAN single point with independent-particle optics (16 atoms, 256 k-points, 290 bands, k·p interpolation between the k-points): 5.6 min on 4 vCPUs (Intel Xeon)."]}}